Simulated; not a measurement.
{"formula": "NiP3", "space_group": "Im-3", "property": "optical response and colour of a metal", "method": {"name": "r²SCAN", "program": "dft", "known_error": "In our tests on 21 metals, its reflectance near 633 nm missed the measured one by 4 percentage points in the median, but by 19 to 28 in copper, TiN and AuAl₂, and in an earlier test by 38 in VN."}, "notes": ["The spectrum is that of independent particles, without local fields or spin–orbit coupling. The free electrons' damping isn't calculated, but taken as 0.1 eV. The transitions between bands are smeared by 0.1 eV, and their lifetimes, which would smooth peaks and dips, are left out.", "A reflectance is a flat surface's at normal incidence, and the colour is that of its mirror reflection in daylight. They and ε are means over polarisations. The film is free-standing and has that mean ε, and the sunlight is AM1.5G. The sphere is far smaller than the wavelength, and a value for a range is a mean over photon energy. The dip is the lowest clear local minimum from 390 to 750 nm, and its place is only rough.", "The lowest plasmon is taken as the first energy at which ε₁ rises through zero with an ε₂ under 2, or under 5 if that zero is sharp. The strongest peak of energy loss can lie far higher. Over 8 eV ε₁ often grazes zero, so the plasmon can be many eV wide, and another zero could have counted. Its energy hasn't been tested against measurement."], "values": {"unscreened_plasma_energy_of_free_electrons_eV": 2.66, "lowest_plasmon_eV": 20.77, "interband_onset_eV": null, "reflectance_percent": {"450 nm": 51, "550 nm": 52, "633 nm": 45, "650 nm": 44}, "permittivity_at_633_nm": {"ε1": 17, "ε2": 14}, "dip_in_reflectance": {"wavelength_nm": 740, "reflectance_percent": 40}, "interband_ε2": {"0.5 eV": 54, "0.75 eV": 30, "1 eV": 21, "1.25 eV": 16, "1.5 eV": 14, "2 eV": 15, "3 eV": 20, "5 eV": 12}, "colour_CIELAB": {"L*": 77, "a*": -7, "b*": -1, "C*": 7}, "sunlight_absorbed_by_an_opaque_piece_percent": 50, "daylight_through_a_10_nm_film_percent": 18, "absorption_of_a_small_sphere_in_water_um2_per_um3": {"400 to 700 nm": 9.3, "700 to 1350 nm": 6.1}, "mean_interband_ε2_from_800_to_2500_nm": 24}, "structure": {"cell": {"a": 7.795}, "sites": [["Ni", "8c", 0.25, 0.25, 0.25], ["P", "24g", 0, 0.1425, 0.3558]], "relaxed_in": "r²SCAN", "starting_structure": "a measured one from the Crystallography Open Database"}, "ground_state": {"method": "r²SCAN", "program": "dft", "energy_above_hull_meV_per_atom": 0, "magnetic_order": "none"}, "notes_on_the_results": {"notes": ["The DFT code found the electrons' ground state again for the spectrum, with its own PAW datasets, at the structure that an earlier build had relaxed. The spectrum's ε₁ includes, at each photon energy, the part from the empty bands above those that are summed, and from the atoms' cores where their datasets allow that.", "The mean ε₁ first rises through zero at 1.03 eV, but with an ε₂ of 20 that is too damped to count as a plasmon. The lowest zero that is sharp, or has little loss, is the plasmon at 20.77 eV.", "Up to 8 eV, the mean ε₂ of the transitions between bands has local peaks of 29 at 2.4 eV and 10 at 6.4 eV. It is already over 1 at 0.3 eV, the lowest energy that is looked at, so no onset is given. A clear window, in which it stays under 1 just above the plasmon, is looked for only where the plasmon lies under 5 eV.", "Between 0.5 and 5 eV, a small sphere of it in water absorbs with its most prominent peak at 1.32 eV, where its cross-section for each volume is 6.7 μm² per μm³ and ε is 6.1 + 15i. By 5 eV that cross-section has risen further, to 41. The sphere's plasmon needs ε₁ near −3.5 and a small ε₂."]}, "run_times": {"this_property": ["r²SCAN single point with independent-particle optics (16 atoms, 256 k-points, 94 empty bands, k·p interpolation between the k-points): 16 s on 16 vCPUs (Intel Xeon)."]}}